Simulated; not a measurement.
{"property": "formation energy and charge levels of a defect in a 2D semiconductor or insulator", "host": "monolayer MoSe₂ (2H)", "formula": "MoSe2", "defect": "a vacancy on a site of Mo beside O on a site of Se", "symbol": "v_Mo–O_Se", "series": ["Atoms on a site of Mo, beside O on a site of Se, in monolayer MoSe₂, with what is put in changing", "Monolayers with a vacancy on the site of a cation beside O on the site of an anion, with the host changing"], "method": "Plane-wave PAW DFT in our DFT code, on a free-standing monolayer that repeats only in its plane, with no symmetry and no vibrations. r²SCAN+rVV10 made 109 rough relaxations in a cell of 48 sites at one k-point, from different sites, remade bonds, random moves and net spins, and from the lowest neutral shapes among 120 relaxations in the learned potential PET-MAD and in another. r²SCAN+rVV10 relaxed the lowest few at each charge in the main cell of 108 sites at Γ, and HSE06, which has no dispersion here, relaxed the lowest few of those, and each charge's shape at the next. r²SCAN+rVV10 also tried HSE06's lowest. rev-vdW-DF2 relaxed only r²SCAN+rVV10's lowest, or failing that HSE06's. Each of these three functionals has its own lattice, which is held. Forces were brought under 0.025 eV/Å. The charges from −2 to +2 were tried. The screened hybrid is a single point on HSE06's structure. It is r²SCAN with a share of exact exchange that follows the sheet's calculated screening, from 6% at short range to 100% at long range. Spin–orbit coupling is only in the values that name it, which are single points with any moment along the normal. Each listed charge's lowest state in the main cell was tested by our DFT code's search for lower electronic states. A charged cell is corrected to a lone defect by our own form of the dielectric-slab correction (after Komsa and others, Phys. Rev. X 4, 031044), with r²SCAN+rVV10's static polarisabilities and the far atoms' potentials.", "lab_check_and_known_error": "This kind missed its lab check for levels, sites and ionisation energies, and passed it for the type of doping. The levels were measured by tunnelling in Mo and W dichalcogenides on substrates, while these sheets are free, and are themselves uncertain by 0.1 to 0.35 eV. With spin–orbit shifts added, HSE06's one-electron levels missed 21 measured depths by 0.30 eV on average (14% of the gap, against a mark of 10%), mostly by being shallower, and ordered 87% of clearly different pairs rightly. Its charge transition levels missed 12 by 0.29 eV (15%), the screened hybrid's by 0.27 (14%), and both ordered only 55% rightly. HSE06 had the measured type of doping in 24 of 26 cases, and the site, shape or spin in 10 of 14, some of them measured on thicker crystals, and two hosts' ionisation energies missed by 3% on average. Before doubtful measurements were set aside those were 25 of 29, 10 of 15 and, for three hosts, 6%. No formation energy was checked against a measurement. In r²SCAN+rVV10, and mostly in Mo and W dichalcogenides, a cell about twice as large moved formation energies and levels by 0.02 eV on average (under 1% of the mean energy or gap), though a shallow carrier's can move by 0.2. In that functional VASP repeated 49 formation energies to 0.02 eV on average (0.7% of their mean size), and 99 levels to under 0.01 eV (0.3% of the gap). In 59 cases from across this kind, a search with three times the starts found an HSE06 state that was over 0.1 eV lower (4% of a typical gap) at 10 of 195 charges, by up to 0.85 eV, though at none in a Mo or W dichalcogenide.", "definitions": "A defect counts as named while its guests stay near their sites and no other atom leaves its own by most of a bond. Other defects of the same atoms, such as swaps, weren't searched in full. Charge transition levels are thermodynamic, between the lowest shapes and spins found at each charge, and include the weakly screened energy of charging a sheet in vacuum. Of the band gaps, only the screened hybrid's and G₀W₀'s have that energy too, so a level just beyond another method's edge (a negative depth) can be inside a free sheet's gap. The screened hybrid's depths can be a few tenths of an eV too large, as its gap is mostly wider than G₀W₀'s and lacks spin–orbit coupling. A substrate or a dielectric would narrow the gap, and make donors and acceptors shallower. A carrier spreads over the cell if its mean weight on the outer half of the atoms is over 60% of that on all. A charge that is only such a carrier isn't counted, and a method that doesn't hold a charge has no value for its levels. A defect that is positive at mid-gap acts as a donor, and one that is negative as an acceptor, while a neutral one may still be a deep trap. There two charges are given where a level lies within 0.1 eV, and a neutral defect's spread carrier counts as given up. The screening length is 2π times the in-plane polarisability. One-electron levels are Kohn–Sham eigenvalues above that method's valence band, aligned by the far atoms with no charge correction. They're among the ten bands on either side of the last filled one, less those that spread over the cell. Without spin or spin–orbit coupling each holds two electrons. HSE06's solid reservoirs have r²SCAN+rVV10's cells, which are scaled to its own minimum unless they hold layers, chains or molecules. In a limit that is rich in one of the host's elements, the monolayer sets the other's, and no further compound is considered. A method in which the monolayer is unstable against its elements has no such limits. Heights count from the bent sheet, and nearest atoms are in Å from the defect's middle, with z along the normal. Moments are Hirshfeld's. A small v is a vacancy.", "notes": ["v_Mo–O_Se(0) is counted, in r²SCAN+rVV10 and the runs that start from it, with a net spin of 2 μB and another shape. There: One O lies 0.70 Å inwards and 0.32 Å sideways from a site of Se, with 2 Mo at 1.94 Å. A site of Mo is empty, and around it Se–Se is 3.07, 3.11, 3.21 (×2) and 3.48 (×2) Å, against 3.30 Å in the perfect sheet. The two sites are 2.53 Å apart.", "v_Mo–O_Se(0) has another spin within 0.05 eV in HSE06, so its spin is undecided.", "v_Mo–O_Se(-1) has opposed moments in HSE06, which favours them, so it may be a broken-symmetry stand-in for the true spin state. Its largest moment is 0.4 μB there, and 0.3 in r²SCAN+rVV10.", "v_Mo–O_Se(-2) has opposed moments in HSE06, which favours them, so it may be a broken-symmetry stand-in for the true spin state. Its largest moment is 0.4 μB there, and 0.4 in r²SCAN+rVV10.", "In HSE06 the level to the charge +2 lies well inside the valence band, and isn't listed.", "In HSE06 the charge +1 is stable over less than 0.15 eV, which is within the method's error.", "In HSE06 the charge -2 is stable over less than 0.15 eV, which is within the method's error."], "host_values": {"lattice_constants_Å": {"HSE06": [3.281], "r²SCAN+rVV10": [3.304], "rev-vdW-DF2": [3.304]}, "bonds_in_HSE06_Å": {"Mo–Se": [2.51]}, "band_gap_eV": {"HSE06": 1.98, "screened hybrid": 2.44, "r²SCAN+rVV10": 1.57, "rev-vdW-DF2": 1.49, "r²SCAN+rVV10 with spin–orbit coupling": 1.46, "G₀W₀ from r²SCAN, on HSE06's structure": 2.18}, "valence_band_from_the_vacuum_eV": {"HSE06": -5.72, "screened hybrid": -5.99, "r²SCAN+rVV10": -5.58, "rev-vdW-DF2": -5.53, "r²SCAN+rVV10 with spin–orbit coupling": -5.48}, "static_screening_length_in_r²SCAN+rVV10_Å": 49.5, "carriers_trapped_by_the_perfect_sheet": {"about": "In the same cells and methods, the sheet with no defect was searched for a pair of holes or of electrons that traps itself, from joined atoms and broken bonds, and in HSE06 for a single carrier, from a few distortions. A positive depth means that they are lower trapped than in the band, and a negative one that the state is metastable. No barrier to trapping was calculated, and none of this was checked against a measurement.", "states": [{"carriers": "an electron", "structure_in_HSE06": "No bond is made or broken. The largest moment is 0.53 μB, on Mo.", "transition": "(0/-1)", "below_the_conduction_band_eV": {"HSE06": -0.29, "screened hybrid": -0.07}}]}, "formation_energy_eV_per_formula_unit": {"HSE06": -2.31, "r²SCAN+rVV10": -2.05, "rev-vdW-DF2": -1.85}}, "formation_energy_when_neutral_eV": {"caution": "Some of these results are doubtful; see the notes after them.", "from O₂ gas, bcc Mo and solid Se (P3_121)": {"HSE06": 5.12, "r²SCAN+rVV10": 4.24, "rev-vdW-DF2": 3.81}, "on the two limits": "They are lower bounds, since a guest's own compounds with the host's elements may form first, which can raise them by several eV.", "Mo-rich, with O from O₂ gas": {"HSE06": 3.96, "r²SCAN+rVV10": 3.22, "rev-vdW-DF2": 2.88}, "Se-rich, with O from O₂ gas": {"HSE06": 2.81, "r²SCAN+rVV10": 2.19, "rev-vdW-DF2": 1.96}, "notes_on_the_results": {"caution": ["At the charge 0, r²SCAN+rVV10 has another shape or spin than HSE06, and rev-vdW-DF2 starts from that."]}}, "energy_to_part_it_into_its_two_neutral_defects_eV": {"HSE06": 0.34, "r²SCAN+rVV10": 0.34, "rev-vdW-DF2": 0.41}, "charge_with_the_Fermi_level_at_mid_gap": {"HSE06": "0 or -1", "screened hybrid": "0 or -1", "r²SCAN+rVV10": "0 or -1", "rev-vdW-DF2": "0 or -1"}, "charges_stable_within_the_gap": {"HSE06": [1, 0, -1, -2], "screened hybrid": [1, 0, -1, -2]}, "charge_transition_levels": [{"transition": "(+1/0)", "caution": "Some of these results are doubtful; see the notes after them.", "from_the_vacuum_eV": {"HSE06": -5.58, "screened hybrid": -5.57, "r²SCAN+rVV10": -5.6, "rev-vdW-DF2": -5.53, "r²SCAN+rVV10 with spin–orbit coupling": -5.59}, "above_the_valence_band_eV": {"HSE06": 0.14, "screened hybrid": 0.42, "r²SCAN+rVV10": -0.02, "rev-vdW-DF2": 0.01, "r²SCAN+rVV10 with spin–orbit coupling": -0.11}, "below_the_conduction_band_eV": {"HSE06": 1.83, "screened hybrid": 2.02, "r²SCAN+rVV10": 1.59, "rev-vdW-DF2": 1.49, "r²SCAN+rVV10 with spin–orbit coupling": 1.57}, "notes_on_the_results": {"caution": ["At the charge 0, r²SCAN+rVV10 has another shape or spin than HSE06, and rev-vdW-DF2 starts from that."]}}, {"transition": "(0/-1)", "caution": "Some of these results are doubtful; see the notes after them.", "from_the_vacuum_eV": {"HSE06": -4.73, "screened hybrid": -4.74, "r²SCAN+rVV10": -4.74, "rev-vdW-DF2": -4.75, "r²SCAN+rVV10 with spin–orbit coupling": -4.73}, "above_the_valence_band_eV": {"HSE06": 0.99, "screened hybrid": 1.25, "r²SCAN+rVV10": 0.84, "rev-vdW-DF2": 0.78, "r²SCAN+rVV10 with spin–orbit coupling": 0.75}, "below_the_conduction_band_eV": {"HSE06": 0.99, "screened hybrid": 1.19, "r²SCAN+rVV10": 0.73, "rev-vdW-DF2": 0.71, "r²SCAN+rVV10 with spin–orbit coupling": 0.71}, "notes_on_the_results": {"caution": ["At the charge 0, r²SCAN+rVV10 has another shape or spin than HSE06, and rev-vdW-DF2 starts from that."]}}, {"transition": "(-1/-2)", "from_the_vacuum_eV": {"HSE06": -3.79, "screened hybrid": -3.78, "r²SCAN+rVV10": -3.82, "rev-vdW-DF2": -3.76, "r²SCAN+rVV10 with spin–orbit coupling": -3.81}, "above_the_valence_band_eV": {"HSE06": 1.93, "screened hybrid": 2.2, "r²SCAN+rVV10": 1.76, "rev-vdW-DF2": 1.78, "r²SCAN+rVV10 with spin–orbit coupling": 1.67}, "below_the_conduction_band_eV": {"HSE06": 0.04, "screened hybrid": 0.23, "r²SCAN+rVV10": -0.19, "rev-vdW-DF2": -0.28, "r²SCAN+rVV10 with spin–orbit coupling": -0.21}}], "agreement_of_the_methods": "HSE06, r²SCAN+rVV10 and rev-vdW-DF2 agree on the sign of the formation energy from the elements, and span 1.31 eV, or 26% of the largest. HSE06, screened hybrid, r²SCAN+rVV10 and rev-vdW-DF2 agree on its charge at mid-gap, though a level lies close to there. From the vacuum, the 4 functionals' (+1/0) levels span 0.07 eV, or 4% of HSE06's gap. From the vacuum, the 4 functionals' (0/-1) levels span 0.02 eV, or 1% of HSE06's gap. From the vacuum, the 4 functionals' (-1/-2) levels span 0.06 eV, or 3% of HSE06's gap.", "states": [{"charge": 1, "method": "HSE06", "net_spin_μB": 1, "structure": "One O lies 0.73 Å inwards and 0.33 Å sideways from a site of Se, with 2 Mo at 1.92 Å. A site of Mo is empty, and around it Se–Se is 2.75, 2.80, 3.11 (×2) and 3.47 (×2) Å, against 3.28 and 3.30 Å in the perfect sheet. The two sites are 2.51 Å apart. Of the host's atoms, these have drawn together: Se–Se from 3.28 to 2.75 Å.", "largest_moments_μB": ["Mo 0.43", "Mo 0.43", "Se 0.10"], "Bader_charges_e": ["O -1.01"], "one_electron_levels_in_the_gap_eV": {"HSE06": ["0.85: up, empty, 90% on Se, 10% on Mo", "0.98: up, empty, 65% on Mo, 30% on Se, 5% on O", "1.04: up, empty, 58% on Mo, 40% on Se", "0.73: down, empty, 64% on Mo, 34% on Se", "0.91: down, empty, 89% on Se, 11% on Mo", "1.08 (×2): down, empty, 60% on Mo, 38% on Se"], "r²SCAN+rVV10 with spin–orbit coupling": ["0.32 (×2): empty", "0.37: empty", "0.53: empty", "0.57 (×2): empty", "0.61: empty"]}, "charge_correction_eV": 0.68, "nearest_atoms": ["O 0.00 1.11 0.84", "Mo -1.48 1.83 -0.16", "Mo 1.48 1.83 -0.16", "Se -1.38 -2.04 1.54", "Se 1.38 -2.04 1.54", "Se 1.40 -2.07 -1.57", "Se -1.40 -2.07 -1.57", "Se 0.00 1.07 -2.03", "Se 3.07 0.80 1.56", "Se -3.07 0.80 1.56", "Se -1.60 3.66 1.56", "Se 1.60 3.66 1.56", "Mo 3.13 -1.14 -0.02", "Mo -3.13 -1.14 -0.03", "Mo 1.60 -4.05 0.00", "Mo -1.60 -4.05 0.00", "Mo 0.00 4.66 -0.09"], "next_states_found": [{"higher_by_eV": {"HSE06": 0.08}, "net_spin_μB": 1, "structure": "One O lies 0.64 Å inwards and 0.32 Å sideways from a site of Se, with 2 Mo at 1.93 Å. A site of Mo is empty, and around it Se–Se is 3.09, 3.19 (×2), 3.30 and 3.37 (×2) Å, against 3.28 and 3.30 Å in the perfect sheet. The two sites are 2.52 Å apart."}, {"higher_by_eV": {"HSE06": 0.22}, "net_spin_μB": 3, "structure": "One O lies 0.71 Å inwards and 0.30 Å sideways from a site of Se, with 2 Mo at 1.92 Å. A site of Mo is empty, and around it Se–Se is 3.08 (×2), 3.15, 3.26 and 3.46 (×2) Å, against 3.28 and 3.30 Å in the perfect sheet. The two sites are 2.52 Å apart."}]}, {"charge": 0, "method": "HSE06", "net_spin_μB": 0, "structure": "One O lies 0.75 Å inwards and 0.33 Å sideways from a site of Se, with 2 Mo at 1.92 Å. A site of Mo is empty, and around it Se–Se is 2.65, 2.67, 3.11 (×2) and 3.49 (×2) Å, against 3.28 and 3.30 Å in the perfect sheet. The two sites are 2.51 Å apart. Of the host's atoms, these have drawn together: Se–Se from 3.28 to 2.65 Å and Se–Se from 3.28 to 2.67 Å.", "Bader_charges_e": ["O -1.01"], "one_electron_levels_in_the_gap_eV": {"HSE06": ["0.18: filled, 62% on Mo, 37% on Se", "1.04: empty, 64% on Mo, 31% on Se, 5% on O", "1.17: empty, 87% on Se, 13% on Mo", "1.29: empty, 54% on Mo, 43% on Se"], "r²SCAN+rVV10 with spin–orbit coupling": ["0.09: filled", "0.14: filled", "0.50: empty", "0.62: empty", "0.73 (×2): empty", "0.75: empty", "0.93: empty"]}, "nearest_atoms": ["O 0.00 1.11 0.80", "Mo -1.48 1.84 -0.18", "Mo 1.48 1.84 -0.18", "Se 1.33 -2.04 1.54", "Se -1.33 -2.04 1.54", "Se -1.34 -2.07 -1.56", "Se 1.34 -2.07 -1.57", "Se 0.00 1.12 -2.07", "Se 3.04 0.80 1.55", "Se -3.04 0.80 1.55", "Mo 3.08 -1.14 -0.03", "Mo -3.08 -1.14 -0.03", "Se -1.59 3.66 1.55", "Se 1.59 3.66 1.55", "Mo -1.54 -4.06 0.00", "Mo 1.54 -4.06 0.00", "Mo 0.00 4.67 -0.10"], "next_states_found": [{"higher_by_eV": {"HSE06": 0.02}, "net_spin_μB": 2, "structure": "One O lies 0.70 Å inwards and 0.33 Å sideways from a site of Se, with 2 Mo at 1.92 Å. A site of Mo is empty, and around it Se–Se is 3.08 (×2), 3.20 (×2) and 3.49 (×2) Å, against 3.28 and 3.30 Å in the perfect sheet. The two sites are 2.51 Å apart."}, {"higher_by_eV": {"HSE06": 0.04}, "net_spin_μB": 0, "structure": "One O lies 0.73 Å inwards and 0.33 Å sideways from a site of Se, with 2 Mo at 1.92 Å. A site of Mo is empty, and around it Se–Se is 3.10, 3.14, 3.19 (×2) and 3.52 (×2) Å, against 3.28 and 3.30 Å in the perfect sheet. The two sites are 2.51 Å apart. Its moments are opposed (a broken-symmetry state), so this isn't a true gap between multiplets."}]}, {"charge": -1, "method": "HSE06", "net_spin_μB": 1, "structure": "One O lies 0.73 Å inwards and 0.33 Å sideways from a site of Se, with 2 Mo at 1.92 Å. A site of Mo is empty, and around it Se–Se is 3.02, 3.05, 3.17 (×2) and 3.52 (×2) Å, against 3.28 and 3.30 Å in the perfect sheet. The two sites are 2.51 Å apart.", "largest_moments_μB": ["Mo -0.44", "Mo -0.44", "Se 0.35", "Se 0.35", "Se 0.30", "Se 0.29", "Mo 0.27"], "Bader_charges_e": ["O -1.01"], "one_electron_levels_in_the_gap_eV": {"HSE06": ["0.29 (×2): up, filled, 70% on Se, 30% on Mo", "1.30: up, empty, 64% on Mo, 33% on Se", "1.67: up, empty, 65% on Mo, 30% on Se, 5% on O", "0.16: down, filled, 78% on Se, 19% on Mo", "0.45: down, filled, 63% on Mo, 35% on Se", "1.36: down, empty, 54% on Mo, 44% on Se", "1.43: down, empty, 60% on Mo, 38% on Se", "1.47: down, empty, 88% on Se, 12% on Mo"], "r²SCAN+rVV10 with spin–orbit coupling": ["0.04: filled", "0.29 (×2): filled", "0.40: filled", "0.80: empty", "0.87: empty", "0.92: empty", "0.95: empty", "1.07: empty"]}, "charge_correction_eV": 0.75, "nearest_atoms": ["O 0.00 1.11 0.83", "Mo -1.48 1.82 -0.17", "Mo 1.48 1.82 -0.16", "Se 1.51 -2.05 -1.58", "Se -1.52 -2.06 -1.58", "Se 1.52 -2.05 1.59", "Se -1.53 -2.05 1.59", "Se 0.00 1.09 -2.06", "Se -3.07 0.79 1.55", "Se 3.07 0.80 1.55", "Se -1.60 3.65 1.56", "Se 1.60 3.65 1.56", "Mo 3.21 -1.18 -0.02", "Mo -3.22 -1.18 -0.02", "Mo 1.60 -4.01 0.01", "Mo -1.60 -4.01 0.01", "Mo 0.00 4.64 -0.10"], "next_states_found": [{"higher_by_eV": {"HSE06": 0.06}, "net_spin_μB": 1, "structure": "One O lies 0.73 Å inwards and 0.32 Å sideways from a site of Se, with 2 Mo at 1.92 Å. A site of Mo is empty, and around it Se–Se is 2.57, 2.61, 3.12 (×2) and 3.43 (×2) Å, against 3.28 and 3.30 Å in the perfect sheet. The two sites are 2.52 Å apart. Of the host's atoms, these have drawn together: Se–Se from 3.28 to 2.57 Å and Se–Se from 3.28 to 2.61 Å."}, {"higher_by_eV": {"HSE06": 0.12}, "net_spin_μB": 3, "structure": "One O lies 0.71 Å inwards and 0.30 Å sideways from a site of Se, with 2 Mo at 1.88 and 1.97 Å. A site of Mo is empty, and around it Se–Se is 3.10, 3.15, 3.17, 3.20, 3.41 and 3.50 Å, against 3.28 and 3.30 Å in the perfect sheet. The two sites are 2.51 Å apart."}]}, {"charge": -2, "method": "HSE06", "net_spin_μB": 2, "structure": "One O lies 0.78 Å inwards and 0.29 Å sideways from a site of Se, with 2 Mo at 1.92 Å. A site of Mo is empty, and around it Se–Se is 3.08, 3.10, 3.16 (×2) and 3.52 (×2) Å, against 3.28 and 3.30 Å in the perfect sheet. The two sites are 2.51 Å apart.", "largest_moments_μB": ["Mo 0.44", "Mo 0.42", "Mo -0.39", "Mo -0.38", "Se 0.35", "Se 0.35", "Se 0.34"], "Bader_charges_e": ["O -1.00"], "one_electron_levels_in_the_gap_eV": {"HSE06": ["0.15: up, filled, 47% on Mo, 47% on Se, 6% on O", "0.35: up, filled, 90% on Se, 10% on Mo", "0.47: up, filled, 54% on Se, 45% on Mo", "0.67: up, filled, 62% on Mo, 35% on Se", "1.66: up, empty, 63% on Mo, 30% on Se, 8% on O", "0.35: down, filled, 79% on Se, 18% on Mo", "0.59: down, filled, 62% on Mo, 37% on Se", "1.56: down, empty, 88% on Se, 12% on Mo", "1.60: down, empty, 59% on Mo, 40% on Se", "1.72: down, empty, 53% on Mo, 46% on Se"], "r²SCAN+rVV10 with spin–orbit coupling": ["0.12: filled", "0.23: filled", "0.37: filled", "0.47: filled", "0.54: filled", "0.64: filled", "1.03: empty", "1.13: empty", "1.16: empty", "1.21: empty"]}, "charge_correction_eV": 2.96, "nearest_atoms": ["O 0.00 1.09 0.78", "Mo 1.48 1.85 -0.16", "Mo -1.48 1.85 -0.16", "Se -1.54 -2.03 1.57", "Se 1.54 -2.03 1.57", "Se -1.55 -2.05 -1.59", "Se 1.55 -2.05 -1.59", "Se 0.00 1.08 -2.04", "Se 3.08 0.80 1.55", "Se -3.09 0.80 1.55", "Se 1.60 3.67 1.57", "Se -1.60 3.67 1.57", "Mo -3.25 -1.16 -0.03", "Mo 3.25 -1.16 -0.03", "Mo -1.61 -3.99 0.00", "Mo 1.61 -3.99 0.00", "Mo 0.00 4.67 -0.09"], "next_states_found": [{"higher_by_eV": {"HSE06": 0.11}, "net_spin_μB": 0, "structure": "One O lies 0.78 Å inwards and 0.29 Å sideways from a site of Se, with 2 Mo at 1.87 and 1.96 Å. A site of Mo is empty, and around it Se–Se is 3.08, 3.12 (×2), 3.17, 3.53 and 3.55 Å, against 3.28 and 3.30 Å in the perfect sheet. The two sites are 2.51 Å apart. Its moments are opposed (a broken-symmetry state), so this isn't a true gap between multiplets."}, {"higher_by_eV": {"HSE06": 0.18}, "net_spin_μB": 4, "structure": "One O lies 0.70 Å inwards and 0.29 Å sideways from a site of Se, with 2 Mo at 1.92 Å. A site of Mo is empty, and around it Se–Se is 3.07, 3.14, 3.17 (×2) and 3.42 (×2) Å, against 3.28 and 3.30 Å in the perfect sheet. The two sites are 2.51 Å apart."}]}], "lowest_neutral_shapes_of_the_search": [{"method": "r²SCAN+rVV10, roughly, in the small cell", "above_the_lowest_eV": 0.0, "net_spin_μB": 2, "structure": "One O lies 0.69 Å inwards and 0.32 Å sideways from a site of Se, with 2 Mo at 1.94 Å. A site of Mo is empty, and around it Se–Se is 3.07, 3.10, 3.21 (×2), 3.45 and 3.47 Å, against 3.30 Å in the perfect sheet. The two sites are 2.53 Å apart."}, {"method": "r²SCAN+rVV10, roughly, in the small cell", "above_the_lowest_eV": 0.05, "net_spin_μB": 0, "structure": "One O lies 0.73 Å inwards and 0.33 Å sideways from a site of Se, with 2 Mo at 1.92 and 1.95 Å. A site of Mo is empty, and around it Se–Se is 2.74 (×2), 3.11, 3.13, 3.47 and 3.51 Å, against 3.30 Å in the perfect sheet. The two sites are 2.53 Å apart. Of the host's atoms, these have drawn together: Se–Se from 3.30 to 2.73 Å and Se–Se from 3.30 to 2.74 Å."}, {"method": "r²SCAN+rVV10, roughly, in the small cell", "above_the_lowest_eV": 0.17, "net_spin_μB": 0, "structure": "One O lies 0.57 Å inwards and 0.33 Å sideways from a site of Se, with 2 Mo at 1.94 Å. A site of Mo is empty, and around it Se–Se is 3.19, 3.29 (×4) and 3.47 Å, against 3.30 Å in the perfect sheet. The two sites are 2.53 Å apart."}, {"method": "r²SCAN+rVV10, roughly, in the small cell", "above_the_lowest_eV": 0.51, "net_spin_μB": 2, "structure": "One Se lies 0.26 Å beyond the sheet's outer plane of atoms, bridging two atoms, with 2 Se at 2.37 Å. One O lies 0.84 Å inwards and 0.16 Å sideways from a site of Se, with 2 Mo at 1.90 Å. A site of Mo is empty, and around it Se–Se is 3.03, 3.33 (×2) and 3.70 Å, against 3.30 Å in the perfect sheet. A site of Se is empty, and around it Mo–Mo is 3.03 Å, against 3.30 Å in the perfect sheet."}], "run_times": ["r²SCAN+rVV10 single point in our DFT code (48 atoms): 16 s on 4 vCPUs (AMD EPYC).", "r²SCAN+rVV10 rough relaxations of the search, up to eight in turn, in our DFT code, 25 runs (47 atoms): 52 to 1,435 s each on 4 vCPUs (AMD EPYC 9755).", "relaxations with a learned potential, and not DFT (47 atoms): 8 s on one shared H100.", "relaxations with the learned potential PET-MAD, and not DFT (47 atoms): 76 s on 16 vCPUs (Intel Xeon).", "r²SCAN+rVV10 single point in our DFT code, 7 runs (107 to 108 atoms): 47 to 268 s each on 16 vCPUs (AMD EPYC, AMD EPYC 9755, Intel Xeon 6975P-C, Intel Xeon Platinum 8375C).", "r²SCAN+rVV10 relaxation in our DFT code, 18 runs (107 atoms): 144 to 1,242 s each on 16 vCPUs (AMD EPYC 9755, Intel Xeon 6975P-C).", "HSE06 single point in our DFT code (108 atoms): 20 s on one H200.", "HSE06 relaxation in our DFT code, 18 runs (107 atoms): 15 to 64 s each on one H100.", "HSE06 search for a lower electronic state in our DFT code, 8 runs (107 atoms): 65 to 288 s each on one H100.", "r²SCAN+rVV10 search for a lower electronic state in our DFT code, 7 runs (107 atoms): 573 to 3,222 s each on 16 vCPUs (AMD EPYC 9755).", "screened hybrid single point in our DFT code (108 atoms): 43 s on one H200.", "screened hybrid single point with a search for a lower electronic state in our DFT code, 5 runs (107 atoms): 54 to 168 s each on one H100.", "rev-vdW-DF2 single point in our DFT code (108 atoms): 37 s on 16 vCPUs (AMD EPYC).", "rev-vdW-DF2 relaxation with a search for a lower electronic state in our DFT code, 5 runs (107 atoms): 162 to 589 s each on 16 vCPUs (AMD EPYC 9755, Intel Xeon 6975P-C).", "r²SCAN+rVV10 spin–orbit single point in our DFT code (108 atoms): 20 s on one H200.", "r²SCAN+rVV10 spin–orbit single point with a search for a lower electronic state in our DFT code, 5 runs (107 atoms): 24 to 64 s each on one H100."]}